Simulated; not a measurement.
{"formula": "Ba2Ga", "space_group": "I4/mmm", "property": "optical response and colour of a metal", "method": {"name": "r²SCAN+rVV10", "program": "dft", "known_error": "In our tests on 21 metals, its reflectance near 633 nm missed the measured one by 4 percentage points in the median, but by 19 to 28 in copper, TiN and AuAl₂, and in an earlier test by 38 in VN."}, "notes": ["The spectrum is that of independent particles, without local fields or spin–orbit coupling. The free electrons' damping isn't calculated, but taken as 0.1 eV. The transitions between bands are smeared by 0.1 eV, and their lifetimes, which would smooth peaks and dips, are left out.", "A reflectance is a flat surface's at normal incidence, and the colour is that of its mirror reflection in daylight. They and ε are means over polarisations. The film is free-standing and has that mean ε, and the sunlight is AM1.5G. The sphere is far smaller than the wavelength, and a value for a range is a mean over photon energy. The dip is the lowest clear local minimum from 390 to 750 nm, and its place is only rough.", "These are the figures of the magnetic order that is given, and can change much with that order. The plasma energy and colour can be far off if the moments are false. Local fields would change ε most for light polarised perpendicular to its layers.", "The lowest plasmon is taken as the first energy at which ε₁ rises through zero with an ε₂ under 2, or under 5 if that zero is sharp. The strongest peak of energy loss can lie far higher. Over 8 eV ε₁ often grazes zero, so the plasmon can be many eV wide, and another zero could have counted. Its energy hasn't been tested against measurement."], "caution": "The crystal's structure or ground state is in some doubt; see the notes after the results.", "values": {"unscreened_plasma_energy_of_free_electrons_eV": 3.58, "least_unscreened_plasma_energy_over_polarisations_eV": 2.38, "polarisation_of_plasmon_and_onset": "across c", "lowest_plasmon_eV": 8.69, "interband_onset_eV": null, "reflectance_percent": {"450 nm": 48, "550 nm": 56, "633 nm": 53, "650 nm": 53}, "permittivity_at_633_nm": {"ε1": -3.9, "ε2": 11}, "dip_in_reflectance": {"wavelength_nm": 680, "reflectance_percent": 52}, "interband_ε2": {"0.5 eV": 31, "0.75 eV": 25, "1 eV": 22, "1.25 eV": 19, "1.5 eV": 14, "2 eV": 11, "3 eV": 5.2, "5 eV": 2.6}, "plasmonic_quality_−ε1/ε2_at_633_nm": 0.34, "colour_CIELAB": {"L*": 79, "a*": -4, "b*": 7, "C*": 8}, "sunlight_absorbed_by_an_opaque_piece_percent": 44, "daylight_through_a_10_nm_film_percent": 41, "width_of_hyperbolic_range_eV": 0.0, "absorption_of_a_small_sphere_in_water_um2_per_um3": {"400 to 700 nm": 35, "700 to 1350 nm": 8.8}, "mean_interband_ε2_from_800_to_2500_nm": 22}, "structure": {"cell": {"a": 4.142, "c": 14.921}, "sites": [["Ba", "4e", 0, 0, 0.3768], ["Ga", "2a", 0, 0, 0]], "relaxed_in": "r²SCAN+rVV10", "starting_structure": "a calculated one from the Alexandria database"}, "ground_state": {"method": "r²SCAN+rVV10", "program": "dft", "energy_above_hull_meV_per_atom": 22, "magnetic_order": "ferromagnetic", "kind_of_order_is_decided_in_this_method": false}, "notes_on_the_results": {"notes": ["The free electrons' plasma energy is 3.58 eV (4.0 across c and 2.4 along c). The plasmon is given for light polarised across c, where the crystal conducts best. That polarisation's ε₁ first rises through zero at 3.24 eV, but with an ε₂ of 5.0 that is too damped to count as a plasmon. The lowest zero that is sharp, or has little loss, is the plasmon at 8.69 eV.", "Up to 8 eV, the mean ε₂ of the transitions between bands has a local peak of 2.2 at 6.0 eV. For light polarised across c, the ε₂ of the transitions between bands is already over 1 at 0.3 eV, the lowest energy that is looked at, so no onset is given. A clear window, in which it stays under 1 just above the plasmon, is looked for only where the plasmon lies under 5 eV.", "At 633 nm, by axis, ε is −6.4 + 12i across c and 1.2 + 11i along c. Depending on the polarisation, it reflects 59% across c and 42% along c, a contrast of 17 points.", "The absorption of a small sphere of it in water has no strong, clear peak between 0.5 and 5 eV, but rises to 159 μm² per μm³ by 5 eV. The sphere's plasmon needs ε₁ near −3.5 and a small ε₂.", "From 0.44 eV to 0.94 eV, ε₁ is negative for one polarisation and positive for another, and that is the widest of several such stretches. But to count as hyperbolic it has to be larger in size than ε₂ in both, and no such range is 0.05 eV wide. Within that stretch it comes nearest at 0.60 eV, where ε is −37 + 33i across c and 7.1 + 35i along c.", "The remaining notes are on the crystal's structure and ground state.", "The magnetic order is undecided, since no order with opposed spins was tried. DFT often gives a metal weak moments that the real one lacks, so this one's may not be real."]}, "run_times": {"this_property": ["r²SCAN+rVV10 single point with independent-particle optics (3 atoms, 1,728 k-points, 62 bands, k·p interpolation between the k-points, spin-polarised): 2.0 min on 4 vCPUs (AMD EPYC)."]}}